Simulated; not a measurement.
{"formula": "Sr3CaRhO6", "space_group": "R-3c", "property": "orbital make-up of the electronic states", "method": {"name": "r²SCAN, with Löwdin's projections of the states", "program": "our DFT code", "known_error": "In our tests on 61 crystals, our DFT code and VASP agreed within 0.05 eV on a centre and 1 point on a share nine times in ten, but another choice of orbitals often changes a share by 10 to 60% of itself, and typically moves a centre by 0.1 eV, or by 0.3 for an early metal's d and 0.7 for a metal's p."}, "notes": ["Our DFT code projects the states on free atoms' orbitals, made orthogonal by Löwdin's method, and our own script averages over energy, so counts and shares are approximate.", "A shell's centre is the mean energy of the middle 80% of its filled states, over all its element's atoms, and its marks are the means around their 10% and 90% points. Its count includes its share of the bonds, so a formally empty shell has one too.", "What a shell has below the lowest energy that is counted, as in the 2s bands of N, O and F, is left out, so its count can be short.", "Energies are from the valence-band top, and states are counted down to −12 eV. A shell may have gaps between its marks, so its centre is a mean and needn't be a level. Weight in a distant band can pull a mark far out, and the centre too.", "The shares of the highest filled and the lowest empty state are means over any states that are degenerate with them. Those within 0.3 eV can differ, since a flatter band nearby can outweigh that state.", "The rest of the states lies in shells that aren't named, such as most elements' outer s, or in no orbital, as between the atoms. Most metals' empty p shells aren't projected on, so their neighbours' counts and shares take in part of that weight.", "The empty d shells of Sr and Ca are projected on for the shares, and not for the counts.", "The d shells of Sr and Ca are wide enough to take in part of the neighbours' states, so their weight in the filled states can be too high.", "The remaining notes are on the crystal's structure and ground state.", "r²SCAN can choose the wrong magnetic order, or give one to a crystal that really has none."], "caution": "The crystal's structure or ground state is in some doubt; see the notes after the results.", "structure": {"cell": {"a": 9.716, "c": 11.435}, "sites": [["Sr", "18e", 0.3653, 0, 0.25], ["Ca", "6a", 0, 0, 0.25], ["Rh", "6b", 0, 0, 0], ["O", "36f", 0.0238, 0.1794, 0.395]], "relaxed_in": "r²SCAN", "starting_structure": "a calculated one from the Materials Cloud three-dimensional crystals database, as copied in the data set Massive Atomic Diversity"}, "values": {"filled_shells": {"Rh 4d": {"electrons_per_atom": 7.0, "centre_eV": -3.41, "lower_mark_eV": -5.3, "upper_mark_eV": -0.3}, "O 2p": {"electrons_per_atom": 5.2, "centre_eV": -2.7, "lower_mark_eV": -4.8, "upper_mark_eV": -1.2}}, "shares_within_0.3_eV_of_the_valence_band_top_percent": {"Rh 4d": 50, "O 2p": 43, "Sr 4d": 3, "Ca 3d": 1, "the rest": 3}, "shares_within_0.3_eV_of_the_conduction_band_bottom_percent": {"Rh 4d": 56, "O 2p": 37, "Sr 4d": 3, "Ca 3d": 1, "the rest": 2}, "shares_of_the_highest_filled_state_percent": {"O 2p": 49, "Rh 4d": 47, "Sr 4d": 2, "Ca 3d": 1, "the rest": 2}, "shares_of_the_lowest_empty_state_percent": {"Rh 4d": 59, "O 2p": 32, "Sr 4d": 5, "Ca 3d": 1, "the rest": 2}, "other_spins_edge_below_the_valence_band_top_eV": 0.17, "other_spins_edge_above_the_conduction_band_bottom_eV": 2.37, "top_and_bottom_have_opposite_spins": false}, "ground_state": {"method": "r²SCAN", "program": "our DFT code", "energy_above_hull_meV_per_atom": 0, "magnetic_order": "ferromagnetic"}, "notes_on_the_results": {"notes": ["The remaining notes are on the crystal's structure and ground state.", "A distortion to a lower symmetry strains the crystal by up to 0.8% and shifts atoms by up to 0.04 Å, which is averaged out in the structure that is given.", "Without a U, the gap in r²SCAN of a compound with moments on an open d shell can be several times too narrow.", "The ground state leaves out spin–orbit coupling, which is strong on Rh, and can change or remove the moments, and with them the order and any gap."]}, "run_times": {"this_property": ["Our DFT code, r²SCAN single point with density of states, 2 runs (22 atoms, 5×5×5 k-mesh, 8×8×8 k-mesh for the density of states, spin-polarised): 66 to 72 s each on 16 vCPUs (AMD EPYC).", "Of these, the runs added for the analysis of the shells used 18 vCPU-minutes.", "Of these, the runs added for the analysis of the band edges used 19 vCPU-minutes."]}}